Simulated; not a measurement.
{"formula": "W2NCl8", "space_group": "P-1", "property": "refractive index and optical absorption", "method": {"name": "r²SCAN+U+rVV10 by independent particles, moved to HSE06's gap, without excitons, local fields, phonons or spin–orbit coupling", "program": "dft", "known_error": "We have no test on magnets, and in our tests on 54 other crystals with direct gaps over 1.2 eV, it missed the refractive index measured below the gap by 3% on average."}, "notes": ["In a magnet one shift for all transitions is crude, and those within an ion's own shell, which colour many such crystals, are missing. Local fields would lower the index and the absorption most for light polarised perpendicular to its chains. If p, d or f levels of W form a band edge, spin–orbit coupling mixes them, which can brighten a weak or forbidden transition, though not one that parity forbids, and can shrink the spread between polarisations.", "Spin–orbit coupling, which is left out, may change the gap and this spectrum.", "The onsets share the error of HSE06's gap. We have no test on such magnets, and in our tests on 44 magnetic insulators of 3d metals HSE06 missed the measured gap by 0.7 eV on average.", "Coordinates of k are in the reciprocal axes of the conventional cell.", "The remaining notes are on the crystal's structure and ground state.", "r²SCAN+U+rVV10 can choose the wrong magnetic order, or give one to a crystal that really has none."], "caution": "Some of these results are doubtful; see the notes after them.", "structure": {"cell": {"a": 6.237, "b": 6.308, "c": 6.953, "alpha": 89.76, "beta": 98.73, "gamma": 97.11}, "sites": [["W", "2i", 0.0528, 0.904, 0.7678], ["N", "1a", 0, 0, 0], ["Cl", "2i", 0.1128, 0.8036, 0.4129], ["Cl", "2i", 0.218, 0.6142, 0.8758], ["Cl", "2i", 0.2803, 0.2954, 0.3115], ["Cl", "2i", 0.3791, 0.1144, 0.7767]], "relaxed_in": "r²SCAN+U+rVV10 (U = 3 eV on W)", "starting_structure": "a calculated one from the Materials Project"}, "values": {"refractive_index_at_long_wavelengths": 2.36, "electronic_permittivity": 5.55, "refractive_index_at_589_nm": 2.91, "refractive_index_at_589_nm_by_polarisation": {"at 27° from b": 2.41, "at 33° from a": 2.78, "at 18° from c": 3.46}, "birefringence_at_long_wavelengths": 0.212, "birefringence_at_589_nm": 1.046, "abbe_number": null, "onset_of_direct_absorption_at_1_per_μm_eV": 1.28, "onset_above_band_gap_eV": 0.18, "onset_of_direct_absorption_at_10_per_μm_eV": 2.6, "direct_absorption_at_589_nm_per_μm": 3.2, "efficiency_of_an_ideal_solar_cell_0.5_μm_thick_by_direct_absorption_percent": 17.2}, "ground_state": {"method": "r²SCAN+U+rVV10", "program": "dft", "energy_above_hull_meV_per_atom": 40, "magnetic_order": "ferromagnetic", "kind_of_order_is_decided_in_this_method": false}, "notes_on_the_results": {"notes": ["Every transition is moved up by 0.03 eV, which makes the least direct gap 1.26 eV, as in HSE06. The band gap in HSE06 is 1.10 eV, and without phonons nothing is absorbed between the two.", "The transition across r²SCAN+U+rVV10's least direct gap, at a point near k = (0.16, −0.39, 0.17), is weak: its Kane energy 2|p|²/m is 0.08 eV, as a mean over polarisations. The first transition at that point whose mean Kane energy is 1 eV or more lies 1.65 eV higher.", "Some polarisation reaches 1 per μm at 1.26 eV, and each has done so by 2.31 eV. But they don't all reach it at once until 2.55 eV.", "Up to 8 eV, the mean ε₂, smoothed, has peaks of 0.44 at 1.4 eV, 7.7 at 3.3 eV, 3.4 at 6.0 eV and 4.2 at 7.6 eV.", "Light of 589 nm lies above the direct gap, so the index there is the real part of a complex one, which we haven't tested and which can change fast with the wavelength. The mean index rises by 0.3761 from 656 to 486 nm, for an Abbe number of 5.1, which doesn't count, since the crystal absorbs at or near those wavelengths.", "Sunlight (AM1.5G) offers 44.2 mA/cm² above the band gap of 1.10 eV, of which a film 500 nm thick on a mirror, with no reflection at its front, absorbs 23.6 by direct transitions. With only the radiative loss of a perfect absorber with that gap, a film's efficiency would be 17.2%.", "The remaining notes are on the crystal's structure and ground state.", "The magnetic order is undecided, since the lowest states are too close to rank with confidence.", "Where a spin is spread over several atoms, as here, the gap in r²SCAN+U+rVV10 was mostly from a tenth to nearly all of HSE06's in our tests."]}, "run_times": {"this_property": ["HSE06 single point with band energies (11 atoms, 30 k-points, bands at 7 k-points, spin-polarised): 49 s on 16 vCPUs (AMD EPYC).", "r²SCAN+U+rVV10 single point with independent-particle optics, 2 runs (11 atoms, 144 k-points, spin-polarised): 49 s (1 k-point for the optics, 27 empty bands) and 9.7 min (60 empty bands) on 16 vCPUs (AMD EPYC).", "Together these used 3.0 vCPU-hours."]}}